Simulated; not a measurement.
{"formula": "SrZn2(AsO4)2", "space_group": "P2_1/c", "property": "point defect", "of": {"defect": "F on O's site", "site": ["O", "4e", 0.4164, 0.2056, 0.5677]}, "method": {"name": "HSE06 supercell at one k-point, with the atoms held where r²SCAN left them after a search in PBEsol, and corrected for its size", "program": "VASP 6.6.1, with our DFT code for the band gap and the permittivities, and pydefect 0.10.1 for the correction", "known_error": "Twenty donors' levels were 0.13 eV from measured ones on average, but the eight deeper than 0.1 eV were 0.3 off and the worst 1.2."}, "notes": ["Only the nearest neighbours are listed, so longer bonds may be left out.", "The remaining notes are on the crystal's structure and ground state.", "The gap in r²SCAN is typically 20 to 30% too narrow, by our tests."], "caution": "Some of these results are doubtful; see the notes after them.", "values": {"host_band_gap_eV": 5.08, "stable_charges": [1, -1], "transition_levels": [{"charges": "+1/-1", "above_valence_band_eV": 3.4, "below_conduction_band_eV": 1.68}]}, "structure": {"cell": {"a": 8.597, "b": 9.753, "c": 9.278, "beta": 92.06}, "sites": [["Sr", "4e", 0.2487, 0.0834, 0.1149], ["Zn", "4e", 0.0769, 0.6851, 0.0485], ["Zn", "4e", 0.4276, 0.0735, 0.7217], ["As", "4e", 0.0595, 0.0827, 0.7512], ["As", "4e", 0.4503, 0.7033, 0.062], ["O", "4e", 0.0195, 0.0647, 0.312], ["O", "4e", 0.0607, 0.6255, 0.6151], ["O", "4e", 0.0693, 0.2002, 0.6189], ["O", "4e", 0.2382, 0.0664, 0.8324], ["O", "4e", 0.2832, 0.6322, 0.0002], ["O", "4e", 0.4164, 0.2056, 0.5677], ["O", "4e", 0.4283, 0.6331, 0.6186], ["O", "4e", 0.4746, 0.1037, 0.3025]], "relaxed_in": "r²SCAN", "starting_structure": "a measured one from the Crystallography Open Database"}, "ground_state": {"method": "r²SCAN", "program": "our DFT code", "energy_above_hull_meV_per_atom": 0, "magnetic_order": "none"}, "notes_on_the_results": {"notes": ["Charges from +1 to −1 were calculated, in a supercell of 104 atoms whose images lie 12.4 Å apart. There, at one mean-value k-point, away from Γ, VASP relaxed 14 defect structures with PBEsol, and then, with r²SCAN, the best at each charge that the defect held. A relaxation stops, often at its first step in the second functional, once it is predicted to gain under 4 meV more in the first or 8 meV in the second, and that gain is counted. One that runs out of steps may have up to 50 meV left. The size correction (after Kumagai and Oba) uses a static permittivity of 7.1 to 7.6 by axis. Of three sites it is on the one that is lowest at a charge of +1, by 0.02 and 0.12 eV in PBEsol. Its other charges were started only there, and on another site its levels may differ. Of the eight sites that O has, only three were calculated.", "VASP then ran HSE06 on three of the defect's structures and on the perfect cell, with the atoms held. Those are the states that were stable in r²SCAN or might become so, and the hybrid hasn't tested any other charge. The valence-band top is the perfect cell's highest level, moved by r²SCAN's step from its k-point to the true top, and the gap of 5.1 eV is HSE06's by our DFT code.", "As the Fermi level rises through the gap, the defect's charge goes from +1 to −1. (+1/−1) lies 3.40 eV above the valence-band top and 1.68 eV below the conduction-band bottom. It takes more than one electron at once (negative U), and there the charge 0 lies 0.39 eV higher.", "Counting from the valence-band top, the study from r²SCAN's energies, in the same gap, has (+1/−1) at 3.26 eV.", "At a charge of +1, it has 1 As at 1.81 Å and 1 Zn at 2.18 Å, where O had 1 As at 1.69 Å, 1 Zn at 1.92 Å and 1 Sr at 2.56 Å (of which 1 Sr is now 2.81 Å away). At a charge of −1, it has 1 Zn at 1.93 Å and 1 Sr at 2.35 Å, where O had 1 As at 1.69 Å, 1 Zn at 1.92 Å and 1 Sr at 2.56 Å (of which 1 As is now 2.57 Å away), and lies 1.0 Å off the site, and one O atom has moved 0.9 Å away from the defect's site.", "HSE06 often makes so wide a gap too narrow, by a few tenths of an eV or, in the widest, by over 2 eV, so levels may lie further from one edge or both than is given, and one just inside the true gap may be missed."]}, "run_times": {"this_property": ["Our DFT code, r²SCAN single point (52 atoms, 16 k-points): 14 s on 16 vCPUs (AMD EPYC).", "Our DFT code, HSE06 single point (52 atoms, 8 k-points): 3.6 min on 32 vCPUs (AMD EPYC).", "Our DFT code, r²SCAN single point with band energies (52 atoms, 36 k-points, bands at 4 k-points): 24 s on 16 vCPUs (AMD EPYC).", "Our DFT code, r²SCAN DFPT Γ-point phonons, permittivity and Born charges with their ground state (52 atoms, 16 k-points, further k-points of its own for the field's response): 5.8 min on 16 vCPUs (AMD EPYC).", "pydefect, finite-size charge corrections, 15 runs: 2 to 3 s each on 4 vCPUs, summing to 35 s.", "Its runs, timed or not, include those on the perfect crystal, and the semilocal search for the defect's structures."]}}